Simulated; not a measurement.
{"formula": "LaScO3", "space_group": "Pnma", "property": "relaxed structure and ground state", "method": {"name": "r²SCAN", "program": "VASP 6.6.1", "in_general": "The crystal is relaxed with density functional theory in VASP, a plane-wave PAW code, using r²SCAN, a meta-GGA functional, with spin. DFT starts from a learned potential's guess (PET-MAD or PET-OMat) where that lies near the starting structure, and from the starting structure too where the guess goes far. A few collinear magnetic orders are tried wherever a moment survives, and the relaxation keeps the starting symmetry unless such an order lowers it. All this is at 0 K, for perfectly ordered crystals, without zero-point energy, spin–orbit coupling, a Hubbard U or long-range dispersion forces. VASP gives the energies, forces and stresses, and our own optimiser moves the atoms and the cell, with the stress corrected for the finite cutoff."}, "structure": {"cell": {"a": 5.794, "b": 8.098, "c": 5.678}, "sites": [["La", "4c", 0.0438, 0.25, 0.4891], ["Sc", "4a", 0, 0, 0], ["O", "4c", 0.4679, 0.25, 0.5981], ["O", "8d", 0.204, 0.5521, 0.7042]], "relaxed_in": "r²SCAN", "starting_structure": "a measured one from the Crystallography Open Database", "before_relaxation": {"space_group": "Pnma", "cell": {"a": 5.791, "b": 8.095, "c": 5.68}, "sites": [["La", "4c", 0.0428, 0.25, 0.49], ["Sc", "4a", 0, 0, 0], ["O", "4c", 0.4723, 0.25, 0.5968], ["O", "8d", 0.2042, 0.5521, 0.7073]]}}, "values": {"volume_Å3_per_atom": 13.32, "density_g_per_cm3": 5.78, "formation_energy_eV_per_atom": -3.846, "cohesive_energy_eV_per_atom": 7.12, "band_gap_eV": 4.5, "least_direct_gap_eV": 4.5, "magnetic_order": "none"}, "measured": ["Measured at an unlisted temperature: a = 5.791 Å, b = 8.095 Å and c = 5.680 Å (Liferovich and Mitchell, Journal of Solid State Chemistry 177, 2188, 2004; COD 1532823). The relaxed volume is 0.1% larger. In the measured cell, the relaxed fractional coordinates put every atom within 0.03 Å of its measured place."], "notes_on_the_results": {"notes": ["Relaxed LaScO₃: space group Pnma, 20 atoms in the primitive cell, 13.32 Å³ per atom, 5.78 g/cm³", "Neighbours: La has 8 O at 2.38 to 2.89 Å [2 more O at 3.36 to 3.39 Å]. Sc has 6 O (2 at 2.10 and 4 at 2.11 Å) [ScO₆ octahedron]. O1 has 2 Sc at 2.11 Å (148° apart) and 2 La at 2.38 and 2.53 Å. O2 has 2 Sc at 2.10 and 2.11 Å (149° apart) and 3 La (1 at 2.42, 1 at 2.71 and 1 at 2.89 Å). The shortest La–Sc distance is 3.33 Å and La–La 3.97 Å.", "Formation energy: −3.846 eV per atom, from double hcp La (space group P6_3/mmc), hcp Sc (space group P6_3/mmc, ferromagnetic in r²SCAN, unlike the real metal; the moments lower it by about 40 meV per atom) and O₂ molecules.", "Magnetism: no moments survive from a start with parallel spins.", "Band gap (r²SCAN): 4.50 eV, direct, at Γ."]}, "run_times": {"this_calculation": ["VASP, r²SCAN single point, 2 runs (20 atoms): 14 min (24 k-points, spin-polarised, light settings) and 27 min (90 k-points) on 4 vCPUs (AMD EPYC).", "The learned potential PET-OMat, finite-difference Hessian to precondition DFT's relaxation (20 atoms): 13 s on 4 vCPUs (AMD EPYC).", "VASP, r²SCAN relaxation (20 atoms, 24 k-points, 2 steps): 4.8 min on 16 vCPUs (Intel Xeon).", "VASP, r²SCAN single point with band energies (20 atoms, 36 k-points, bands at 106 k-points): 32 min on 16 vCPUs (AMD EPYC).", "Together these used 13 vCPU-hours."]}}